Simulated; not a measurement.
{"formula": "MoFeP", "space_group": "P-62m", "property": "orbital make-up of the electronic states", "method": {"name": "r²SCAN, with Löwdin's projections of the states", "program": "our DFT code", "known_error": "In our tests on 61 crystals, our DFT code and VASP agreed within 0.05 eV on a centre and 1 point on a share nine times in ten, but another choice of orbitals often changes a share by 10 to 60% of itself, and typically moves a centre by 0.1 eV, or by 0.3 for an early metal's d and 0.7 for a metal's p."}, "notes": ["Our DFT code projects the states on free atoms' orbitals, made orthogonal by Löwdin's method, and our own script averages over energy, so counts and shares are approximate.", "A shell's centre is the mean energy of the middle 80% of its filled states, over all its element's atoms, and its marks are the means around their 10% and 90% points. Its count includes its share of the bonds, so a formally empty shell has one too.", "Energies are from the Fermi level, and states are counted down to −12 eV, or −17 for Mo 4d and P 3p. A shell may have gaps between its marks, so its centre is a mean and needn't be a level. Weight in a distant band can pull a mark far out, and the centre too.", "Densities of states are of both spins, and are converged to about 5%, except beside narrow peaks and in dips. Those at the Fermi level are averaged over about 0.1 eV, so beside a steep edge they take in its tail.", "The rest of the states lies in shells that aren't named, such as most elements' outer s, or in no orbital, as between the atoms. Most metals' empty p shells aren't projected on, so their neighbours' counts and shares take in part of that weight.", "The remaining notes are on the crystal's structure and ground state.", "r²SCAN puts the magnetic metals Cr, Fe and Co too low in energy beside many of their compounds, so one that has been made can seem unstable, most of all where that element is among its competing phases.", "r²SCAN can give a metal moments that are too large, or that the real one lacks, and can choose the wrong order."], "caution": "The crystal's structure or ground state is in some doubt; see the notes after the results.", "structure": {"cell": {"a": 5.81, "c": 3.758}, "sites": [["Mo", "3f", 0.4186, 0, 0], ["Fe", "3g", 0.751, 0, 0.5], ["P", "1a", 0, 0, 0], ["P", "2d", "1/3", "2/3", 0.5]], "relaxed_in": "r²SCAN", "starting_structure": "a calculated one from the Open Quantum Materials Database"}, "values": {"filled_shells": {"Mo 4d": {"electrons_per_atom": 5.5, "centre_eV": -3.05, "lower_mark_eV": -7.3, "upper_mark_eV": -0.5}, "Fe 3d": {"electrons_per_atom": 6.9, "centre_eV": -2.36, "lower_mark_eV": -5.1, "upper_mark_eV": -0.6}, "P 3p": {"electrons_per_atom": 3.5, "centre_eV": -5.65, "lower_mark_eV": -7.5, "upper_mark_eV": -3.0}}, "states_at_the_fermi_level_per_eV_per_atom": 0.73, "mean_states_per_eV_per_atom_in_ranges_from_the_fermi_level": {"−1.5 to 0 eV": 0.9, "−0.3 to 0 eV": 0.79, "0 to 0.3 eV": 0.67, "0 to 1.5 eV": 0.65}, "shares_at_the_fermi_level_percent": {"Mo 4d": 50, "Fe 3d": 41, "P 3p": 3, "the rest": 5}, "states_at_the_fermi_level_per_eV_per_atom_of_its_element": {"Mo 4d": 1.1, "Fe 3d": 0.91, "P 3p": 0.069}}, "ground_state": {"method": "r²SCAN", "program": "our DFT code", "energy_above_hull_meV_per_atom": 39, "magnetic_order": "antiferromagnetic"}, "notes_on_the_results": {"notes": ["Within 1.5 eV of the Fermi level the density of states, per eV and atom and averaged over about 0.1 eV, is highest (1.04) at −0.75 eV. Within 1.5 eV of the Fermi level it is lowest (0.51) at +0.55 eV.", "The remaining notes are on the crystal's structure and ground state.", "Another structure of this formula, one from the Materials Project in space group Pnma, lies 23 meV per atom below the crystal.", "A non-collinear magnetic order, of which none was calculated, is likely to be lower.", "In its magnetic order, a distortion strains the crystal by up to 0.5% and shifts atoms by up to 0.02 Å, which is averaged out in the structure that is given."]}, "run_times": {"this_property": ["Our DFT code, r²SCAN single point with density of states (18 atoms, 240 k-points, 1,386-point k-mesh for the density of states, spin-polarised): 6.6 min on 16 vCPUs (Intel Xeon)."]}}